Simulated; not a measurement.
{"formula": "Mg2HfAu3", "space_group": "P4/mmm", "property": "orbital make-up of the electronic states", "method": {"name": "r²SCAN, with Löwdin's projections of the states", "program": "our DFT code", "known_error": "In our tests on 61 crystals, our DFT code and VASP agreed within 0.05 eV on a centre and 1 point on a share nine times in ten, but another choice of orbitals often changes a share by 10 to 60% of itself, and typically moves a centre by 0.1 eV, or by 0.3 for an early metal's d and 0.7 for a metal's p."}, "notes": ["Our DFT code projects the states on free atoms' orbitals, made orthogonal by Löwdin's method, and our own script averages over energy, so counts and shares are approximate.", "A shell's centre is the mean energy of the middle 80% of its filled states, over all its element's atoms, and its marks are the means around their 10% and 90% points. Its count includes its share of the bonds, so a formally empty shell has one too.", "Energies are from the Fermi level, and states are counted down to −12 eV, or −17 for Hf 5d. A shell may have gaps between its marks, so its centre is a mean and needn't be a level. Weight in a distant band can pull a mark far out, and the centre too.", "Densities of states are of both spins, and are converged to about 5%, except beside narrow peaks and in dips. Those at the Fermi level are averaged over about 0.1 eV, so beside a steep edge they take in its tail.", "These states are calculated without spin–orbit coupling, which would split Au 5d and Hf 5d.", "The remaining notes are on the crystal's structure and ground state.", "r²SCAN can give a metal moments that are too large, or that the real one lacks, and can choose the wrong order."], "caution": "Some of these results are doubtful; see the notes after them.", "structure": {"cell": {"a": 3.226, "c": 10.453}, "sites": [["Mg", "2g", 0, 0, 0.3397], ["Hf", "1a", 0, 0, 0], ["Au", "1d", 0.5, 0.5, 0.5], ["Au", "2h", 0.5, 0.5, 0.1748]], "relaxed_in": "r²SCAN", "starting_structure": "a calculated one from the Alexandria database"}, "values": {"filled_shells": {"Hf 5d": {"electrons_per_atom": 3.2, "centre_eV": -2.69, "lower_mark_eV": -6.2, "upper_mark_eV": -0.3}, "Au 5d": {"electrons_per_atom": 9.7, "centre_eV": -5.18, "lower_mark_eV": -6.2, "upper_mark_eV": -3.9}}, "states_at_the_fermi_level_per_eV_per_atom": 0.4, "mean_states_per_eV_per_atom_in_ranges_from_the_fermi_level": {"−1.5 to 0 eV": 0.42, "−0.3 to 0 eV": 0.45, "0 to 0.3 eV": 0.42, "0 to 1.5 eV": 0.4}, "shares_at_the_fermi_level_percent": {"Hf 5d": 43, "Au 5d": 10, "the rest": 48}, "states_at_the_fermi_level_per_eV_per_atom_of_its_element": {"Hf 5d": 1.03, "Au 5d": 0.078}}, "ground_state": {"method": "r²SCAN", "program": "our DFT code", "energy_above_hull_meV_per_atom": 35, "magnetic_order": "antiferromagnetic", "kind_of_order_is_decided_in_this_method": false}, "notes_on_the_results": {"notes": ["Within 1.5 eV of the Fermi level the density of states, per eV and atom and averaged over about 0.1 eV, is highest (0.48) at −0.30 eV. Within 1.5 eV of the Fermi level it is lowest (0.32) at the lower end of that range.", "The rest of the states lies in shells that aren't named, such as most elements' outer s, or in no orbital, as between the atoms. At the Fermi level it is so large that the named shells are a poor description. Most metals' empty p shells aren't projected on, so their neighbours' counts and shares take in part of that weight.", "The remaining notes are on the crystal's structure and ground state.", "The magnetic order is undecided, since the lowest states are too close to rank with confidence."]}, "run_times": {"this_property": ["Our DFT code, r²SCAN single point with density of states (12 atoms, 363 k-points, 1,600-point k-mesh for the density of states, spin-polarised): 53 s on 16 vCPUs (AMD EPYC)."]}}